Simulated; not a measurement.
{"formula": "K3USn2Se6", "space_group": "C2/m", "property": "relaxed structure and formation energy", "method": {"name": "r²SCAN+rVV10", "program": "dft", "known_error": "On compounds of Pa to Cm in our tests, with or without rVV10, it missed over 50 measured formation enthalpies by 0.07 to 0.08 eV per atom and 147 volumes by 2.2% on average. Its competing phases and elements may have used any of our builds. Put on one zero, their energies agreed within 0.13 meV per atom in nine of ten, but about one magnetic run in fifty ended in another state."}, "notes": ["A learned potential took the relaxation's first steps, and DFT finished it. No distortion of lower symmetry was looked for, except any that an order of spins or orbitals brings, so the crystal may be unstable against one.", "The values with spin–orbit coupling rest on a further run, with no atom moved and the spins started along c. All the others leave it out. With Pa to Cm we haven't tested the coupling's effect on the formation energy against measurement, and it can differ much between functionals and between programs.", "The hull is built from a list of measured and predicted phases of these elements, in the same method. Most of those were relaxed by a learned potential and then loosely by DFT, which in a few left the potential's cell as it was.", "In our tests the cohesive energies of Th to Cm missed by up to 1 eV per atom.", "A label such as K1 counts that element's sites, in the structure's order.", "The formation energy is relative to bcc K, α-U, grey Sn and trigonal Se.", "Our list of phases has no other structure of this formula, so none was compared.", "A partly filled 5f shell has several states in r²SCAN, and a calculation can end in one that is up to 0.1 eV per atom above the lowest, with another gap and another ranking of the magnetic orders.", "The moments on uranium are the spins alone, without the orbital moment, which opposes the spin and is usually as large or larger. The real moments on uranium, and their order, may be quite different, or they may vanish.", "Uranium has no stable isotope, so this crystal is radioactive.", "Its gap is called direct or indirect in the zone of the magnetic cell, which is twice as large as the crystal's primitive cell and folds its bands. r²SCAN puts the filled 5f levels of uranium too high and the empty ones too low, so the real gap may be much wider than r²SCAN's.", "r²SCAN+rVV10 can choose the wrong magnetic order, or give one to a crystal that really has none."], "structure": {"cell": {"a": 7.474, "b": 12.929, "c": 7.775, "beta": 108.63}, "sites": [["K", "2a", 0, 0, 0], ["K", "4g", 0, 0.3249, 0], ["U", "2d", 0, 0.5, 0.5], ["Sn", "4h", 0, 0.1651, 0.5], ["Se", "4i", 0.2592, 0, 0.7085], ["Se", "8j", 0.2242, 0.3442, 0.7062]], "relaxed_in": "r²SCAN+rVV10", "before_relaxation": {"source": "a calculated one from the Alexandria database", "space_group": "C2/m", "cell": {"a": 7.55, "b": 13.075, "c": 7.918, "beta": 108.57}, "sites": [["K", "2a", 0, 0, 0], ["K", "4g", 0, 0.3264, 0], ["U", "2d", 0, 0.5, 0.5], ["Sn", "4h", 0, 0.1655, 0.5], ["Se", "4i", 0.2599, 0, 0.7045], ["Se", "8j", 0.2226, 0.3453, 0.7038]]}}, "values": {"formation_energy_eV_per_atom": -1.186, "energy_above_hull_meV_per_atom": 0, "cohesive_energy_eV_per_atom": 3.85, "band_gap_eV": 0.78, "gap_is_direct": false, "least_direct_gap_eV": 0.8, "density_g_per_cm3": 4.97, "volume_Å3_per_atom": 29.67, "magnetic_order": "antiferromagnetic", "kind_of_order_is_decided_in_this_method": true, "net_moment_μB_per_formula_unit": 0.0, "formation_energy_with_spin_orbit_eV_per_atom": -1.19, "band_gap_with_spin_orbit_eV": 0.7, "dimensions_of_bonding": 3, "is_polar": false, "nearest_neighbours_Å": {"U–Se": 2.78, "Sn–Se": 2.99, "K–Se": 3.24}, "neighbours": {"K1": "6 Se (4 at 3.24 and 2 at 3.42 Å) [KSe₆ octahedron, angles 77 to 103°]", "K2": "6 Se (2 at 3.25, 2 at 3.30 and 2 at 3.35 Å) [KSe₆ octahedron, angles 76 to 101°]", "U": "6 Se at 2.78 Å [USe₆ octahedron]", "Sn": "6 Se (4 at 2.99 and 2 at 3.00 Å) [SnSe₆ octahedron, angles 79 to 97°]", "Se1": "1 U at 2.78 Å, 2 Sn at 2.99 Å and 3 K (2 at 3.30 and 1 at 3.42 Å)", "Se2": "1 U at 2.78 Å, 2 Sn at 2.99 and 3.00 Å and 3 K (1 at 3.24, 1 at 3.25 and 1 at 3.35 Å)"}, "lowest_mixture_of_other_formulas": [{"formula": "K2USe3", "space_group": "C2/m", "share_of_atoms": 0.5, "formation_energy_eV_per_atom": -1.606, "structure_is_by_analogy": true}, {"formula": "SnSe", "space_group": "Pnma", "share_of_atoms": 0.25, "formation_energy_eV_per_atom": -0.478, "structure_is_from": "the Materials Project"}, {"formula": "K2SnSe3", "space_group": "Cmce", "share_of_atoms": 0.25, "formation_energy_eV_per_atom": -1.053, "structure_is_by_analogy": true}], "energy_above_that_mixture_meV_per_atom": 0}, "notes_on_the_results": {"notes": ["Through its 6 Se, U shares edges with 6 Sn. Through its 6 Se, Sn shares edges with 3 U and 3 Sn. That count leaves out K.", "The relaxed crystal is itself among the listed phases, one from Alexandria."]}, "run_times": {"relaxation_and_ground_state": ["The learned potential PET-OMat, first guess at the structure, which DFT may not use (12 atoms): 9 s on 4 vCPUs (Intel Xeon).", "r²SCAN+rVV10 single point, 2 runs (12 atoms): 16 s (63 k-points, light settings) and 29 s (3×3×3 k-mesh, spin-polarised) on 4 vCPUs (Intel Xeon).", "r²SCAN+rVV10 single point, 11 runs (spin-polarised): from 10 s (12 atoms, 4×4×4 k-mesh, light settings) to 65 s (24 atoms, 90 k-points) on 16 vCPUs, summing to 5.8 min.", "r²SCAN+rVV10 relaxation (12 atoms, 60 k-points, spin-polarised, 6 steps): 2.4 min on 16 vCPUs (Intel Xeon).", "r²SCAN+rVV10 single point with band energies, 3 runs (24 atoms, spin-polarised): from 46 s (24 k-points, bands at 11 k-points) to 3.3 min (90 k-points, bands at 146 k-points) on 16 vCPUs (Intel Xeon), summing to 6.5 min.", "r²SCAN+rVV10+SOC single point with band energies (24 atoms, 24 k-points, bands at 11 k-points): 89 s on 16 vCPUs (Intel Xeon).", "Together these used 4.4 vCPU-hours."]}}